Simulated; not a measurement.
{"formula": "NdZnAsO", "space_group": "P4/nmm", "property": "surface energy and band edges", "of": {"face": "(1 0 1)", "termination": "Nd, with ZnO at 0.48 Å beneath it as cut"}, "method": {"name": "r²SCAN on a slab, with HSE06 for the band edges that are marked so", "program": "our DFT code", "known_error": "In our tests on ten faces, ionisation energies were on average 0.4 eV off in HSE06 and 0.8 in r²SCAN, and up to 1.1 and 1.7 too low (MgO), and seven faces' affinities 0.3 and 0.4 eV off on average, and up to 0.9 and 1.2; the surface energy is untested."}, "notes": ["The cut breaks 10.0 Nd–As (3.36 Å), 5.0 Nd–O (2.34 Å) and 5.0 Zn–As (2.55 Å) bonds per nm², besides 5.0 Zn–Zn (2.86 Å) contacts, for the two new faces together.", "The band edges leave out the 4f levels of Nd, which may really lie in the gap and set the ionisation energy or the affinity.", "The slab is bare and stoichiometric. A learned potential (PET-OMat) chose its cut and starting positions, from which r²SCAN relaxed it, with its middle held. A reconstruction may have been missed.", "The remaining notes are on the crystal's structure and ground state.", "Nd is calculated as trivalent, with its 4f electrons held in the core, so their moment and levels are left out. Its PAW file is pslibrary's, regenerated with an added f projector that was set by agreement with VASP.", "The gap in r²SCAN is typically 20 to 30% too narrow, by our tests."], "values": {"surface_energy_J_per_m2": 0.92, "ionisation_energy_eV": 2.97, "electron_affinity_eV": 1.77, "ionisation_energy_hse06_eV": 3.11, "electron_affinity_hse06_eV": 1.5, "gap_at_face_eV": 1.2, "tensile_surface_stress_averaged_over_directions_N_per_m": 0.5, "outer_atoms_move_out_from_slab_middle_A": {"Nd": -0.21}}, "structure": {"origin_choice": 2, "cell": {"a": 4.038, "c": 9.046}, "sites": [["Nd", "2c", 0.25, 0.25, 0.3693], ["Zn", "2a", 0.75, 0.25, 0], ["As", "2c", 0.25, 0.25, 0.8274], ["O", "2b", 0.75, 0.25, 0.5]], "relaxed_in": "r²SCAN", "starting_structure": "a calculated one from the Materials Project", "slab": {"atoms": 40, "thickness_A": 18.4, "surface_cell": {"a": 4.04, "b": 9.91, "gamma": 90.0}}}, "ground_state": {"method": "r²SCAN", "program": "our DFT code", "energy_above_hull_meV_per_atom": 0, "magnetic_order_without_4f_moments": "none"}, "notes_on_the_results": {"notes": ["Another cut of this face gives 0.93 J/m²."]}, "run_times": {"this_property": ["The learned potential PET-OMat, first guess at the structure, which DFT may not use (8 atoms): 11 s on 4 vCPUs (AMD EPYC).", "The learned potential PET-OMat, screening and relaxations of candidate slabs, 3 runs (at most 128 atoms): from 29 s (1 face) to 2.2 min (12 faces) on 16 vCPUs, summing to 3.5 min.", "Our DFT code, r²SCAN relaxation in a fixed cell, 8 runs (8 k-points, cell with vacuum): from 15 s (24 atoms, 6 steps) to 41 s (48 atoms, 5 steps) on 16 vCPUs (AMD EPYC), summing to 3.4 min.", "Our DFT code, r²SCAN single point, 11 runs: from 8 s (8 atoms, 80 k-points) to 50 s (32 atoms, 10 k-points, cell with vacuum) on 4 vCPUs (AMD EPYC), summing to 4.3 min.", "Our DFT code, r²SCAN single point, 4 runs (cell with vacuum): from 18 s (40 atoms, 15 k-points) to 25 s (48 atoms, 10 k-points) on 16 vCPUs (AMD EPYC), summing to 80 s.", "Our DFT code, r²SCAN single point with band energies, 4 runs (bands at 21 k-points, cell with vacuum): from 32 s (40 atoms, 15 k-points) to 66 s (48 atoms, 10 k-points) on 16 vCPUs (AMD EPYC), summing to 2.9 min.", "Our DFT code, r²SCAN single point with band energies, 2 runs (8 atoms, bands at 1 k-point): 6 s (75 k-points) and 7 s (147 k-points) on 4 vCPUs (AMD EPYC).", "Our DFT code, HSE06 single point with band energies (8 atoms, 147 k-points, bands at 1 k-point): 63 s on 16 vCPUs (AMD EPYC).", "Our DFT code, HSE06 single point, 4 runs (cell with vacuum): from 4.3 min to 5.3 min (both of those: 24 atoms, 6 k-points) on 16 vCPUs, summing to 20 min.", "Together these used 8.8 vCPU-hours.", "These runs were for 4 cuts of its faces together."]}}